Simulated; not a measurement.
{"formula": "K3NaPd2F9", "space_group": "P-3m1", "property": "altermagnetism and spin splitting", "method": {"name": "r²SCAN", "program": "dft", "known_error": "Its classing of a given order agreed with a second analysis for all 137 antiferromagnets in our tests, so it is as sure as the calculated order and structure."}, "notes": ["These values belong to the calculated collinear order, which may well not be the real one, and another order would have others.", "The remaining notes are on the crystal's structure and ground state.", "r²SCAN can choose the wrong magnetic order, or give one to a crystal that really has none."], "caution": "The crystal's structure or ground state is in some doubt; see the notes after the results.", "values": {"is_altermagnet": false, "largest_spin_moment_within_a_sphere_μB": 0.89}, "structure": {"cell": {"a": 5.969, "c": 7.308}, "sites": [["K", "1a", 0, 0, 0], ["K", "2d", "1/3", "2/3", 0.3517], ["Na", "1b", 0, 0, 0.5], ["Pd", "2d", "1/3", "2/3", 0.8365], ["F", "3e", 0.5, 0, 0], ["F", "6i", 0.1708, 0.8292, 0.6764]], "relaxed_in": "r²SCAN", "starting_structure": "a calculated one from the Alexandria database"}, "ground_state": {"method": "r²SCAN", "program": "dft", "energy_above_hull_meV_per_atom": 18, "magnetic_order": "antiferromagnetic"}, "notes_on_the_results": {"notes": ["In the calculated order, spins are opposed in 2/3 of the Pd–Pd pairs at 4.19 Å and in 2/3 at 5.97 Å. The real crystal's pattern can be another.", "It isn't an altermagnet, since a translation takes one spin's atoms to the other's, which makes the two spins' bands the same at every k-point. None of the orders that were searched is one.", "The remaining notes are on the crystal's structure and ground state.", "In its magnetic order, a distortion strains the crystal by up to 1.8% and shifts atoms by up to 0.07 Å, which is averaged out in the structure that is given.", "Without a U, the gap in r²SCAN of a compound with moments on an open d shell can be several times too narrow."]}}